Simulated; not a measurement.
{"formula": "Ag5SnSe6", "space_group": "C2/m", "property": "Mössbauer parameters", "of": {"nucleus": "119Sn"}, "method": {"name": "r²SCAN", "program": "dft", "known_error": "In our tests its isomer shifts missed 27 measured ones by 0.12 mm/s on average, and its splittings were typically a quarter off, and too large for tin(II)."}, "notes": ["The parameters are for atoms at rest. Velocities are for the γ ray of 23.87 keV. The splitting has the sign of eQVzz, for the excited level's tabulated quadrupole moment Q of −132 mb (Stone, IAEA, INDC(NDS)-0833, 2021).", "The isomer shift is against CaSnO₃ or SnO₂, from the density at the nucleus by a straight line that is fitted to the measured shifts of 27 sites. How well it ranks similar crystals hasn't been tested.", "Spin–orbit coupling is left out, which can move the gradients at and beside Sn. In our tests it moved some heavy elements' by next to nothing, and Bi's in Bi₂Se₃ by over half."], "structure": {"cell": {"a": 6.942, "b": 11.684, "c": 6.893, "beta": 110.87}, "sites": [["Ag", "2a", 0, 0, 0], ["Ag", "4g", 0, 0.347, 0], ["Ag", "4h", 0, 0.1736, 0.5], ["Sn", "2d", 0, 0.5, 0.5], ["Se", "4i", 0.2254, 0, 0.7127], ["Se", "8j", 0.2191, 0.3372, 0.7621]], "relaxed_in": "r²SCAN", "starting_structure": "a calculated one from the Alexandria database"}, "values": {"sites": {"Sn": {"isomer_shift_mm_per_s": 1.72, "quadrupole_splitting_mm_per_s": -0.56, "Vzz_1e21_V_per_m2": 6.69, "asymmetry": 0.05, "Vzz_axis": "towards a neighbouring Se"}}}, "ground_state": {"method": "r²SCAN", "program": "dft", "energy_above_hull_meV_per_atom": 24, "magnetic_order": "none"}, "notes_on_the_results": {"notes": ["By Löwdin's projections, Sn's valence shell holds 1.34 s and 2.05 p electrons, of which the p orbital along the axis of Vzz holds 0.67 electrons, and the two across it 0.69 each on average. These counts move charge from anions to cations, so they compare only between sites with like neighbours, and to about 0.03 electron. In our tests an imbalance of under 0.2 electron followed the gradient poorly. In a few test crystals an s electron was worth about +3.6 mm/s of shift, and a p electron −0.4."]}, "run_times": {"this_property": ["r²SCAN single point with electric field gradients, 2 runs (12 atoms): 19 s (360 k-points) and 29 s (720 k-points) on 16 vCPUs.", "r²SCAN single point (12 atoms, 360 k-points): 29 s on 16 vCPUs (Intel Xeon).", "Together these used 21 vCPU-minutes."]}}